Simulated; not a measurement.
{"formula": "Hf4PdCuP2", "space_group": "Pm", "property": "relaxed structure and formation energy", "method": {"name": "r²SCAN", "program": "dft", "known_error": "On compounds other than oxides and halides in our tests, it missed measured formation enthalpies by 0.06 eV per atom and volumes by 1.6% on average. Its competing phases and elements may have used any of our builds. Put on one zero, their energies agreed within 0.13 meV per atom in nine of ten, but about one magnetic run in fifty ended in another state."}, "notes": ["A learned potential took the relaxation's first steps, and DFT finished it. No distortion of lower symmetry was looked for, except any that an order of spins or orbitals brings, so the crystal may be unstable against one.", "The values with spin–orbit coupling rest on a further run, with no atom moved. All the others leave it out.", "The hull is built from a list of measured and predicted phases of these elements, in the same method. Most of those were relaxed by a learned potential and then loosely by DFT, which in a few left the potential's cell as it was.", "In our tests the cohesive energies of 22 transition metals missed by 0.4 eV per atom on average, and a compound carries its elements' errors in proportion.", "The states at the Fermi level are averaged over about 0.1 eV.", "A label such as Hf1 counts that element's sites, in the structure's order.", "Our list of phases has no other structure of this formula, so none was compared."], "structure": {"cell": {"a": 5.281, "b": 3.624, "c": 7.588, "beta": 110.19}, "sites": [["Hf", "1a", 0, 0, 0], ["Hf", "1a", 0.4912, 0, 0.4981], ["Hf", "1b", 0.0565, 0.5, 0.6589], ["Hf", "1b", 0.5508, 0.5, 0.138], ["Pd", "1a", 0.9131, 0, 0.3658], ["Cu", "1b", 0.6328, 0.5, 0.7838], ["P", "1a", 0.4142, 0, 0.8631], ["P", "1b", 0.1568, 0.5, 0.2733]], "relaxed_in": "r²SCAN", "before_relaxation": {"source": "a calculated one from the Open Quantum Materials Database", "space_group": "Pm", "cell": {"a": 5.293, "b": 3.64, "c": 7.584, "beta": 110.39}, "sites": [["Hf", "1a", 0, 0, 0], ["Hf", "1a", 0.488, 0, 0.4958], ["Hf", "1b", 0.0552, 0.5, 0.6575], ["Hf", "1b", 0.5477, 0.5, 0.137], ["Pd", "1a", 0.9096, 0, 0.3647], ["Cu", "1b", 0.6336, 0.5, 0.7826], ["P", "1a", 0.411, 0, 0.8618], ["P", "1b", 0.1555, 0.5, 0.2723]]}}, "values": {"formation_energy_eV_per_atom": -0.912, "energy_above_hull_meV_per_atom": 79, "cohesive_energy_eV_per_atom": 5.94, "band_gap_eV": 0.0, "states_at_fermi_level_per_eV_per_atom": 0.51, "unenhanced_sommerfeld_coefficient_mJ_per_K2_per_mol_of_atoms": 1.19, "density_g_per_cm3": 11.52, "volume_Å3_per_atom": 17.04, "magnetic_order": "none", "formation_energy_with_spin_orbit_eV_per_atom": -0.911, "band_gap_with_spin_orbit_eV": 0.0, "states_at_fermi_level_with_spin_orbit_per_eV_per_atom": 0.5, "dimensions_of_bonding": 3, "is_polar": true, "nearest_neighbours_Å": {"Cu–P": 2.34, "Pd–P": 2.46, "Hf–P": 2.62}, "neighbours": {"Hf1": "4 P (2 at 2.66, 1 at 2.73 and 1 at 2.90 Å), 2 Cu at 2.75 Å, 1 Pd at 2.97 Å and 8 Hf at 3.26 to 3.62 Å", "Hf2": "3 P (2 at 2.69 and 1 at 2.94 Å), 2 Cu at 2.72 Å, 2 Pd at 2.74 and 2.87 Å and 8 Hf at 3.34 to 3.62 Å", "Hf3": "3 P (2 at 2.69 and 1 at 3.15 Å), 2 Cu at 2.71 and 2.86 Å, 2 Pd at 2.76 Å and 9 Hf at 3.26 to 3.67 Å", "Hf4": "4 P (1 at 2.62, 2 at 2.67 and 1 at 3.01 Å), 2 Pd at 2.77 Å, 1 Cu at 2.87 Å and 9 Hf at 3.28 to 3.67 Å", "Pd": "2 P at 2.46 Å (95° apart) and 7 Hf at 2.74 to 2.97 Å", "Cu": "2 P at 2.34 Å (102° apart) and 7 Hf at 2.71 to 2.87 Å", "P1": "2 Cu at 2.34 Å (102° apart) and 7 Hf at 2.67 to 2.94 Å", "P2": "2 Pd at 2.46 Å and 7 Hf at 2.62 to 3.15 Å"}, "shortest_distances_of_other_pairs_Å": {"Pd–Pd": 3.62, "Cu–Cu": 3.62}, "lowest_mixture_of_other_formulas": [{"formula": "Hf3P2", "space_group": "Pnma", "share_of_atoms": 0.625, "formation_energy_eV_per_atom": -1.26, "structure_is_from": "the Materials Project"}, {"formula": "HfPdCu", "space_group": "I4mm", "share_of_atoms": 0.375, "formation_energy_eV_per_atom": -0.541, "structure_is_from": "Alexandria"}], "energy_above_that_mixture_meV_per_atom": 79}, "notes_on_the_results": {"notes": ["Through their 4 P, Hf1 and Hf4 each share edges with 5 Hf, and corners with 14 Hf (Hf–P–Hf 74 to 156°). Through their 3 P, Hf2 and Hf3 each share edges with 3 Hf, and corners with 12 Hf (Hf–P–Hf 74 to 156°). That count leaves out Pd and Cu.", "The formation energy is relative to hcp Hf, fcc Pd (ferromagnetic in r²SCAN, unlike the real metal; the moments lower that metal by about 10 meV per Pd atom), fcc Cu and black P (measured enthalpies usually start from red P or else from white P, which lies higher).", "No lower state came from starting with parallel or opposed spins."]}, "run_times": {"relaxation_and_ground_state": ["The learned potential PET-MAD, first guess at the structure, which DFT may not use (8 atoms): 16 s on 4 vCPUs (AMD EPYC).", "r²SCAN single point, 12 runs (8 atoms): from 15 s (240 k-points, light settings) to 89 s (240 k-points, spin-polarised, light settings) on 4 vCPUs, summing to 13 min.", "r²SCAN single point (8 atoms, 630 k-points): 25 s on 16 vCPUs (Intel Xeon).", "r²SCAN relaxation (8 atoms, 270 k-points, 6 steps): 17 s on 16 vCPUs (Intel Xeon).", "r²SCAN single point with band energies (8 atoms, 320 k-points, bands at 454 k-points): 30 s on 16 vCPUs (Intel Xeon).", "r²SCAN single point with density of states (8 atoms, 150 k-points, 1,200-point k-mesh for the density of states): 47 s on 16 vCPUs (AMD EPYC).", "r²SCAN+SOC single point with density of states (8 atoms, 150 k-points, 1,200-point k-mesh for the density of states): 90 s on 16 vCPUs (Intel Xeon).", "Together these used 1.8 vCPU-hours."]}}